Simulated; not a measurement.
{"formula": "In2SnO5", "space_group": "Cmcm", "property": "point defect", "of": {"defect": "O vacancy", "site": ["O", "8f", 0, 0.0503, 0.1158]}, "method": {"name": "r²SCAN supercell at one k-point, searched from several starting structures in PBEsol, corrected for its size, and set against HSE06's band edges", "program": "VASP 6.6.1, with our DFT code for the band edges and the permittivity, and pydefect 0.10.1 for the correction", "known_error": "Seven anion vacancies' levels were 0.6 eV from measured ones on average; formation energies were 0.5 eV off for Schottky and Frenkel pairs, nearly all in halides, and a like calculation of neutral oxygen vacancies was 0.8 eV off."}, "notes": ["Charges from +2 to 0 were calculated, in a supercell of 80 atoms whose images lie 10.5 Å apart. There, at one mean-value k-point, away from Γ, VASP relaxed nine defect structures with PBEsol, and then, with r²SCAN, the best at each charge that the defect held. A relaxation stops, often at its first step in the second functional, once it is predicted to gain under 4 meV more in the first or 8 meV in the second, and that gain is counted. One that runs out of steps may have up to 50 meV left. The size correction (after Kumagai and Oba) uses a static permittivity of 8.4 to 12.8 by axis. Of three sites it is on the one that is lowest at a charge of +2, by 0.22 and 0.33 eV in PBEsol. Its other charges were started only there, and on another site its levels may differ.", "The remaining notes are on the crystal's structure and ground state.", "The gap of an oxide of Zn, Cd, In or tetravalent Sn in r²SCAN is often half the real one."], "caution": "Some of these results are doubtful; see the notes after them.", "values": {"host_band_gap_eV": 2.92, "stable_charges": null, "transition_levels": [{"charges": "+2/+1", "above_valence_band_eV": null, "below_conduction_band_eV": null}], "formation_energy_with_fermi_level_at_valence_band_top_eV": {"+2": -3.65, "+1": null}, "formation_energy_with_fermi_level_in_mid_gap_eV": -0.73, "growth_for_these_energies": {"favours_the_defect": "most", "chemical_potentials_from_elements_at_0_K_eV": {"O": -2.8}, "in_equilibrium_with": ["the phases into which the crystal would decompose, in its place", "elemental Sn", "solid SnO₂ from the Materials Project"]}, "opposite_growth": {"chemical_potentials_from_elements_at_0_K_eV": {"O": -1.1}, "in_equilibrium_with": ["the phases into which the crystal would decompose, in its place", "O₂ gas at 1000 K and 1 bar"], "adds_to_formation_energy_eV": 1.7}}, "structure": {"cell": {"a": 4.019, "b": 10.726, "c": 10.5}, "sites": [["Sn", "4c", 0, 0.182, 0.25], ["In", "8f", 0, 0.1379, 0.5668], ["O", "4c", 0, 0.7451, 0.25], ["O", "8f", 0, 0.0503, 0.1158], ["O", "8f", 0, 0.2995, 0.0866]], "relaxed_in": "r²SCAN", "starting_structure": "a guess, made by putting other elements into a known structure and scaling its cell"}, "ground_state": {"method": "r²SCAN", "program": "our DFT code", "energy_above_hull_meV_per_atom": 58, "magnetic_order": "none"}, "notes_on_the_results": {"notes": ["Aligned by the mean electrostatic potential, HSE06's valence-band top lies 0.70 eV below r²SCAN's, and its conduction-band bottom 0.23 eV above r²SCAN's, whose gap is 2.00 eV with the supercell's settings. These values leave out spin–orbit coupling, which hardly changes the ground state's gap. Unless it is said below, a deep level stays put while those edges move, so its depth changes by that edge's shift.", "The level (+2/+1) isn't settled: at a charge of +1, the search for a trapped electron found only one that has at most a quarter of its orbital on any one atom, and whose depth this method can't give. Such a carrier can still be a small polaron that one atom shares with its neighbours. By r²SCAN or r²SCAN+rVV10, with the self-interaction taken out, most that we examined had over two thirds of their orbital on seven atoms. Whatever that state's energy, the charges +2 and 0 cross 2.29 eV above the valence-band top and 0.63 eV below the conduction-band bottom.", "At a charge of +2, its nearest Sn (at first 1.99 Å away) moves about 0.25 Å outwards, and its 2 nearest In (at first 2.08 to 2.14 Å away) move about 0.25 Å outwards. At a charge of 0, its nearest Sn (at first 1.99 Å away) moves about 0.2 Å inwards, and its 2 nearest In (at first 2.08 to 2.14 Å away) move by up to 0.1 Å outwards and 0.3 Å inwards.", "These energies put the crystal 58 meV per atom above its competing phases of other formulas, so it is taken as level with them, which narrows the chemical potentials' range or fixes them.", "No run was made at a negative charge, since the search stops where PBEsol shows no level of the defect's own for more electrons, so such a state isn't ruled out.", "These further numbers aren't settled. A state at a charge of +1 isn't counted, since a carrier might trap itself more deeply. If it is counted, then by r²SCAN's own states, at +2, +1 and 0, the metastable (+2/+1) lies 0.60 eV below the conduction-band bottom. At a charge of +1 the search for a trapped electron found one that is bound by 0.90 eV, but only 24% of it lies on its leading atom. The distortion that traps the electron costs 1.06 eV, so that its light would peak at 0.97 eV.", "Whether a charge more negative than +1 is stable isn't known, since that turns on an energy that this method can't give.", "These numbers aren't settled, and are only for information. The charges that came out stable are +2 and 0. With the Fermi level at the valence-band top, the formation energy came out at −0.85 eV or less at a charge of +1 and 0.92 eV at 0. A bound isn't a run's energy, but that of the next charge with a weakly bound carrier added. Counted from the valence-band top, the runs put the level (+2/0) at 2.29 eV.", "O₂ is taken as no richer than at 1000 K and 1 bar, and all else is at 0 K. With the Fermi level less than 1.82 eV above the valence-band top its energy is below zero, so it would form until it had pushed the Fermi level back. No growth is in equilibrium with so unstable a crystal. Its own atoms' chemical potentials are on average 0.06 eV higher than those that are used, and one element's may be many times that, which would shift the formation energies, but not the levels.", "HSE06 often makes so wide a gap too narrow, by a few tenths of an eV or, in the widest, by over 2 eV, so levels may lie further from one edge or both than is given, and one just inside the true gap may be missed. The edges' error also passes into the formation energies of charged states, and of those with a shallow or localised carrier."]}, "run_times": {"this_property": ["Our DFT code, r²SCAN single point (16 atoms, 48 k-points): 8 s on 4 vCPUs (AMD EPYC).", "Our DFT code, HSE06 single point with band energies (16 atoms, 81 k-points, bands at 3 k-points): 2.0 min on 16 vCPUs (AMD EPYC).", "Our DFT code, r²SCAN single point with band energies (16 atoms, 96 k-points, bands at 4 k-points): 9 s on 4 vCPUs (AMD EPYC).", "Our DFT code, r²SCAN DFPT Γ-point phonons, permittivity and Born charges with their ground state (16 atoms, 80 k-points, further k-points of its own for the field's response): 72 s on 16 vCPUs (AMD EPYC).", "pydefect, finite-size charge corrections, 13 runs: 2 to 7 s each on 4 vCPUs, summing to 42 s.", "Its runs, timed or not, include those on the perfect crystal, and any on an element, but not those behind its hull of competing phases."]}}